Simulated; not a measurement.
{"formula": "Mg2Ir3Zn", "space_group": "P6_3/mmc", "property": "Mössbauer parameters", "of": {"nucleus": "193Ir"}, "method": {"name": "r²SCAN", "program": "dft", "known_error": "These runs use the DFT code's usual PAW data, as the ground state did."}, "notes": ["The hyperfine field rests on the calculated magnetic order, leaves out its orbital and dipolar parts, which can be as large, and isn't given as a value. It has hardly been tested at this nucleus, and may be several times off.", "Spin–orbit coupling is left out, which can move the gradients at and beside Ir. In our tests it moved some heavy elements' by next to nothing, and Bi's in Bi₂Se₃ by over half.", "The gradients are those of the magnetic state, whose order, uneven filling of the orbitals or slight distortion can give a site a gradient or an asymmetry that the structure's symmetry forbids."], "caution": "The crystal's structure or ground state is in some doubt; see the notes after the results.", "values": {"sites": {"Ir": {"isomer_shift_mm_per_s": 0.8, "quadrupole_splitting_mm_per_s": -4.36, "Vzz_1e21_V_per_m2": -28.2, "asymmetry": 0.15, "Vzz_axis": "at right angles to c", "contact_hyperfine_field_T": null}}}, "structure": {"cell": {"a": 5.274, "c": 7.966}, "sites": [["Mg", "4f", "1/3", "2/3", 0.0684], ["Ir", "6h", 0.8281, 0.6562, 0.25], ["Zn", "2a", 0, 0, 0]], "relaxed_in": "r²SCAN", "starting_structure": "a calculated one from the Open Quantum Materials Database"}, "ground_state": {"method": "r²SCAN", "program": "dft", "energy_above_hull_meV_per_atom": 94, "magnetic_order": "antiferromagnetic", "kind_of_order_is_decided_in_this_method": false}, "notes_on_the_results": {"notes": ["The parameters are for atoms at rest. Velocities are for the γ ray of 73 keV. The splitting has the sign of eQVzz, for the ground level's tabulated quadrupole moment Q of +751 mb (Stone, IAEA, INDC(NDS)-0833, 2021).", "At Ir the calculation gives a contact hyperfine field of size 5.1 T.", "By Löwdin's projections in the DFT code, Ir's d orbitals hold 8.31 electrons, and dxy + dx²−y² − (dxz + dyz)/2 − dz² is +0.39, with z along the axis of Vzz. These counts move charge from anions to cations, so they compare only between sites with like neighbours, and to about 0.03 electron. A positive imbalance makes Vzz more positive, but uneven p orbitals, which aren't counted, often outweigh it.", "The isomer shift is against Ir metal, from the density at the nucleus by a straight line that is fitted to the measured shifts of 7 sites. So few sites make the known error itself unsure, and five of them are complex ions, which we calculated in salts of our own choice.", "The remaining notes are on the crystal's structure and ground state.", "The magnetic order is undecided, since the lowest states are too close to rank with confidence. DFT often gives a metal weak moments that the real one lacks, so this one's may not be real.", "The moments vanish in a run with spin–orbit coupling, so the magnetic order that is given may exist only without it."]}, "run_times": {"this_property": ["r²SCAN single point with electric field gradients (24 atoms, 576 k-points, spin-polarised): 3.5 min on 16 vCPUs (Intel Xeon).", "r²SCAN single point with electric field gradients on a coarser k-mesh as a check (24 atoms, 400 k-points, spin-polarised): 1.9 min on 16 vCPUs (Intel Xeon).", "r²SCAN single point (24 atoms, 400 k-points, spin-polarised): 94 s on 16 vCPUs (Intel Xeon).", "Together these used 1.8 vCPU-hours."]}}